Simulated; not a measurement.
{"step": "CH2* + O* → CH* + OH*", "face": "Mo(111)", "about": "Part of a network of reactions for the thermal atomic layer deposition of Mo on itself. The slab was cut from the crystal at rev-vdW-DF2's lattice (a = 3.149 Å), and is 9.7 Å thick, with its lowest 50% of atoms held. In rev-vdW-DF2 its surface energy is 8% above that of the lowest face that was tried, (110). In rev-vdW-DF2's tests of this slab with Cl, CO and an adatom, a finer k-mesh than the energies' moved an energy of adsorption by up to 0.03 eV (1.5%), a wider cell (where the site was the same) by 0.010 eV (0.6%), and more held layers by 0.06 eV (3.7%), where the percentages are of those energies' mean size.", "method": "Plane-wave PAW DFT in our DFT code. rev-vdW-DF2 made the structures and vibrations, from starts that learned potentials proposed, and r²SCAN+rVV10, optB88-vdW and RPBE are single points on those structures. optB88-vdW is close kin to rev-vdW-DF2, so their agreement shows little, and RPBE has no dispersion, so it binds large fragments too weakly. A star marks what is adsorbed. Each fragment is alone in its cell on a clean face, where a film that grows is crowded and rough. Energies are electronic, with no zero-point energy unless they say so. The slab is Mo84, with its lowest 42 atoms held, in a cell of 1.20 nm² by 25 Å, with a dipole correction. Its k-mesh is 2×2 shifted for structures and 3×3 shifted for energies, which are extrapolated from a Gaussian smearing of 0.2 eV. Each energy had a search for lower electronic states. rev-vdW-DF2's also tested for a magnet, and the other methods have spin only where it found one. Wavenumbers are with the slab held still, so by the reduced mass the stretch of a bond to one of its atoms is too low, by up to about half where that atom is much the lighter. Reactants and products are each at their lowest found, and apart, from runs that aren't among those timed here. Atoms count as bonded within 1.22 times the sum of their covalent radii plus 0.1 Å, and hollows of different stacking aren't told apart.", "search": "The learned potential PET-MAD began 18 scans and 40 guesses with the bonds half made, and refined the lowest, which it also tried at 24 other places. Another learned potential climbed from 32 copies of the lowest tops. DFT tried 1 of the lowest paths, and a lower one may exist. Moves between sites and conformers are taken to be faster than the step. One calculator jumped between all these structures, which is the likely cause of any warning on its trajectory's energy.", "known_errors": ["Against 15 barriers of small molecules on Ru, Rh, Ir and NiAl, derived from measurements (three are those of functionals that match molecular beams, one of them RPBE), the mean absolute error was 0.41 eV (46% of the mean size) in rev-vdW-DF2, 0.50 (55%) in r²SCAN+rVV10, 0.35 (39%) in optB88-vdW and 0.16 (18%) in RPBE. On average rev-vdW-DF2 put the 7 from the gas 0.56 eV (77%) too low, the 5 splittings on the surface 0.29 eV (31%) too low and the 3 recombinations 0.28 eV (22%) too high. In rev-vdW-DF2, 29 differences between them of over 0.2 eV (0.87 on average) were 58% off, and 86% had the right sign. So rev-vdW-DF2 missed our pass mark (0.2 eV and 25%, with differences under 50% off and 85% right in sign). RPBE met it. Trends between faces are barely tested. No measured case had a halogen, a precursor or a large ligand, or was on Mo or a silicide.", "A random 162 steps were searched again on PET-MAD alone, about three times as hard and from another seed. In rev-vdW-DF2 its top was over 0.1 eV lower (about 14% of a typical barrier) in 24, and that much higher in 11. Only 10 of the lower ones were converged saddles that lead to the products, and those were at most 0.5 eV lower.", "As a test of the program alone, VASP made r²SCAN+rVV10 single points on the same structures for 1099 steps of smaller fragments without spin. Its barriers differed from our DFT code's by a mean 0.004 eV (0.6% of their mean size), and by at most 0.03."], "outcome": "The top is a saddle that was converged on DFT's forces, with a negative curvature along its mode. DFT relaxations from its two sides gave the structures before and after it. Those could stop at 0.05 eV/Å, so either may be a shelf and no true minimum.", "top_above_the_reactants_eV": {"rev-vdW-DF2": 0.68, "r²SCAN+rVV10": 0.7, "optB88-vdW": 0.79, "RPBE": 0.7, "range": "0.11 eV, 15% of their mean size (0.11 eV without RPBE)"}, "reaction_energy_eV": {"rev-vdW-DF2": 0.12, "r²SCAN+rVV10": 0.08, "optB88-vdW": 0.17, "RPBE": 0.05, "range": "0.12 eV, 114% of their mean size (0.09 eV without RPBE)", "signs": "agree"}, "rates": {"about": "By transition-state theory, at kT/h over the highest in free energy of the top and the two sides, with no tunnelling, diffusion or count of equivalent paths. Where two fragments meet, a constant is per site, and is to be multiplied by both coverages. The adsorbate's atoms vibrate harmonically on a rigid slab, with imaginary modes and those under 50 cm⁻¹ raised to that, which understates the entropy of what is loosely bound.", "°C": [200, 300, 400], "forward": {"rev-vdW-DF2_zero_point_change_to_the_top_eV": -0.13, "rev-vdW-DF2_prefactor_over_the_top_at_300_°C_per_s": "3.2e+12", "log10_rate_constant_per_s": {"rev-vdW-DF2": [6.7, 7.7, 8.4], "r²SCAN+rVV10": [6.4, 7.5, 8.3], "optB88-vdW": [5.5, 6.7, 7.6], "RPBE": [6.5, 7.5, 8.3], "range": [1.2, 1.0, 0.8], "range_without_RPBE": [1.2, 1.0, 0.8]}}, "backward": {"rev-vdW-DF2_zero_point_change_to_the_top_eV": -0.14, "rev-vdW-DF2_prefactor_over_the_top_at_300_°C_per_s": "2.3e+12", "log10_rate_constant_per_s": {"rev-vdW-DF2": [7.9, 8.7, 9.3], "r²SCAN+rVV10": [7.3, 8.2, 8.8], "optB88-vdW": [7.3, 8.2, 8.8], "RPBE": [7.0, 7.9, 8.6], "range": [0.9, 0.8, 0.7], "range_without_RPBE": [0.6, 0.5, 0.5]}}}, "in_rev-vdW-DF2": {"apart": {"CH2*": "C to 3 Mo", "O*": "O to 4 Mo", "CH*": "C to 4 Mo", "OH*": "O to 2 Mo"}, "along_the_path": {"before": {"eV_against_the_top_on_the_structures_mesh": -0.47, "parting_C1–H2_Å": 1.14, "forming_H2–O4_Å": 2.32, "bonded": "C to 4 Mo; H to 1 Mo (×2); O to 2 Mo"}, "top": {"eV_against_the_top_on_the_structures_mesh": 0.0, "parting_C1–H2_Å": 1.39, "forming_H2–O4_Å": 1.3, "bonded": "C to 4 Mo; H to 1 Mo; O to 2 Mo"}, "after": {"eV_against_the_top_on_the_structures_mesh": -0.64, "parting_C1–H2_Å": 2.89, "forming_H2–O4_Å": 0.98, "bonded": "C to 4 Mo; O to 2 Mo"}}, "at_the_top": {"bonds_to_the_slab_Å": {"C1–Mo(s)": [2.18, 2.2, 2.25, 2.32], "H3–Mo(s)": [2.16], "O4–Mo(s)": [2.02, 2.08]}, "own_bonds_Å": {"C1–H2": 1.39, "C1–H3": 1.14}, "bader_charge_e": -1.79, "bader_charges_e": {"C1": -1.07, "H2": 0.38, "H3": -0.02, "O4": -1.08}, "work_function_eV": {"clean": 4.27, "with_it": 4.33}, "d_band_centre_of_the_bonded_atoms_when_clean_eV": -0.16, "largest_move_of_a_slab_atom_Å": 0.13, "wavenumbers_cm-1": "1398i 259 284 344 464 520 548 575 759 981 1249 2543", "structure_Å": "C1 0.00 0.00 0.57; H2 -1.25 -0.40 1.01; H3 0.48 -0.48 1.48; O4 -2.41 -0.96 1.15; Mo(s) -0.57 -0.74 -1.49; Mo(s) 1.18 1.32 -0.70; Mo(s) -1.34 1.67 0.04; Mo(s) 1.90 -1.21 0.02; Mo(s) -3.19 -0.25 -0.63; Mo(s) -2.23 -2.66 0.07"}}, "run_times": ["a search for a fragment's poses with the learned potential PET-MAD (87 atoms): 81 s on 16 vCPUs (AMD EPYC).", "a search for a step's saddles with the learned potential PET-MAD (88 atoms): 838 s on 16 vCPUs (Intel Xeon).", "rev-vdW-DF2 search for a saddle and its ends in our DFT code, with the learned potential PET-MAD choosing the steps (88 atoms): 458 s on 16 vCPUs (AMD EPYC).", "rev-vdW-DF2 relaxation of a slab in our DFT code (84 atoms): 71 s on 16 vCPUs (Intel Xeon).", "rev-vdW-DF2 single point on a slab in our DFT code, with a search for lower electronic states, 3 runs (84 to 88 atoms): 55 to 961 s each on 16 vCPUs (AMD EPYC, Intel Xeon).", "r²SCAN+rVV10 single point on a slab in our DFT code, with a search for lower electronic states, 2 runs (84 to 88 atoms): 183 to 269 s each on 16 vCPUs (AMD EPYC).", "optB88-vdW single point on a slab in our DFT code, with a search for lower electronic states, 2 runs (84 to 88 atoms): 81 to 124 s each on 16 vCPUs (Intel Xeon).", "RPBE single point on a slab in our DFT code, with a search for lower electronic states, 2 runs (84 to 88 atoms): 68 to 168 s each on 16 vCPUs (AMD EPYC, Intel Xeon).", "searches for saddles and their ends with a learned potential, and not DFT (88 atoms): 23 s on one shared H100.", "rev-vdW-DF2 force constants of an adsorbate by finite differences in our DFT code (88 atoms): 453 s on 16 vCPUs (AMD EPYC)."]}